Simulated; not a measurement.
{"formula": "Zn2Fe2OTe3", "space_group": "P-4m2", "property": "magnetic ground state among collinear orders", "method": {"name": "r²SCAN", "program": "dft", "known_error": "On insulators without a U in our tests, it told rightly whether a magnet has a net moment or is an antiferromagnet in 124 of 135, missed measured ordered moments by 0.4 μB on average, and gave an order to 9 of 22 that really have none. Its competing phases and elements may have used one too. Put on one zero, their energies agreed within 0.13 meV per atom in nine of ten, but about one magnetic run in fifty ended in another state."}, "notes": ["The moments are spins alone, and a site's is that within a sphere whose radius is about 0.4 of its atom's shortest bond.", "The values with spin–orbit coupling rest on a further run, with no atom moved and the spins started along c. All the others leave it out."], "caution": "Some of these results are doubtful; see the notes after them.", "structure": {"cell": {"a": 3.979, "c": 11.568}, "sites": [["Zn", "2g", 0, 0.5, 0.064], ["Fe", "2g", 0, 0.5, 0.6454], ["O", "1a", 0, 0, 0], ["Te", "1d", 0, 0, 0.5], ["Te", "2f", 0.5, 0.5, 0.21]], "relaxed_in": "r²SCAN", "starting_structure": "a calculated one, made by putting other elements into a structure from the Materials Project or the Crystallography Open Database and relaxing it with the learned potential PET-OMat"}, "values": {"magnetic_order": "antiferromagnetic", "kind_of_order_is_decided_in_this_method": true, "net_moment_μB_per_formula_unit": 0.0, "site_moments_μB": {"Fe": [3.19, -3.19]}, "with_spin_orbit": {"sizes_of_spin_moments_μB": {"Fe": 3.18}}, "without_it_on_the_same_k_points": {"sizes_of_spin_moments_μB": {"Fe": 3.19}}, "list_of_orders_from_another_structure_or_filling": [{"order": "the ground state's order (spins opposed in all of the Fe–Fe pairs at 4.00 Å, half at 4.42 Å and half at 8.61 Å)", "energy_meV_per_magnetic_atom": -279}, {"order": "spins opposed in half of the Fe–Fe pairs at 4.00 Å, half at 4.42 Å and half at 8.61 Å", "energy_meV_per_magnetic_atom": -126}, {"order": "spins opposed in none of the Fe–Fe pairs at 4.00 Å, all at 4.42 Å and none at 8.61 Å", "energy_meV_per_magnetic_atom": -105}, {"order": "spins opposed in none of the Fe–Fe pairs at 4.00 Å, all at 4.42 Å and all at 8.61 Å", "energy_meV_per_magnetic_atom": -104}, {"order": "parallel spins", "energy_meV_per_magnetic_atom": 0}]}, "ground_state": {"method": "r²SCAN", "program": "dft", "energy_above_hull_meV_per_atom": 330}, "notes_on_the_results": {"notes": ["By their coarse meshes of k-points, the list's energies can be several meV off.", "The runs in the list of orders had another structure, spin state or filling of the orbitals than the ground state, so their energies don't measure the coupling of its spins.", "Spins are opposed in all of the Fe–Fe pairs at 3.98 Å and in half at 4.38 Å. The spins form alternating (110) layers, 2.8 Å apart.", "This is the lowest state found from eight collinear starts. The list's distances and energies, per Fe, are from rougher runs with fewer k-points, on the structure to which parallel spins first relaxed. With the two compared states relaxed and with the full k-points, this state lies 209 meV per Fe below parallel spins. The list leaves out further states, from −118 up. In the list, the states at −105 and 0 are metals.", "Parallel spins gain 64 meV per Fe by a distortion that changes the crystal's symmetry, to which an opposed order led, and the comparison allows for that.", "Without a U, the gap in r²SCAN of a compound with moments on an open d shell can be several times too narrow."]}}